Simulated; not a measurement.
{"formula": "NbCl5", "space_group": "P2_1/c", "property": "band gap", "method": {"name": "HSE06, without phonons or spin–orbit coupling, but for the values that name the coupling", "program": "dft", "known_error": ""}, "notes": ["HSE06's band edges were sought on its k-mesh, at points where the ground state's bands lie at or near their edges, and where its own levels pointed to a narrower gap. So a place that symmetry doesn't fix is usually taken from those bands, and is only rough.", "Coordinates of k are in the reciprocal axes of the conventional cell."], "values": {"band_gap_eV": 3.44, "gap_type": "indirect, but nearly direct", "valence_top_at": "near k = (0.21, 0.06, −0.67)", "conduction_bottom_at": "near k = (0.44, 0.06, −0.31)", "least_direct_gap_eV": 3.46, "least_direct_gap_at": "near k = (0.23, 0, −0.72)", "band_gap_with_spin_orbit_eV": 3.43}, "measured": ["Measured on NbCl5 (C2/m): band gap 2.7 eV."], "structure": {"cell": {"a": 7.785, "b": 10.108, "c": 11.099, "beta": 134.08}, "sites": [["Nb", "4e", 0.2205, 0.1409, 0.166], ["Cl", "4e", 0.0032, 0.6241, 0.2682], ["Cl", "4e", 0.1798, 0.1368, 0.6331], ["Cl", "4e", 0.1803, 0.6125, 0.6398], ["Cl", "4e", 0.3917, 0.1184, 0.0609], ["Cl", "4e", 0.4252, 0.6229, 0.064]], "relaxed_in": "r²SCAN+rVV10", "starting_structure": "a measured one from the Crystallography Open Database"}, "ground_state": {"method": "r²SCAN+rVV10", "program": "dft", "energy_above_hull_meV_per_atom": 0, "band_gap_eV": 2.58, "magnetic_order": "none"}, "notes_on_the_results": {"notes": ["The gap with spin–orbit coupling is HSE06's, less the 0.01 eV that the coupling takes from the gap in r²SCAN on this structure."]}, "run_times": {"this_property": ["HSE06 single point with band energies (24 atoms, 16 k-points, bands at 8 k-points): 32 s on 32 vCPUs (AMD EPYC).", "r²SCAN single point (24 atoms, 16 k-points): 15 s on 4 vCPUs (AMD EPYC).", "r²SCAN single point (24 atoms, 72 k-points): 14 s on 16 vCPUs (AMD EPYC).", "r²SCAN single point with band energies, 3 runs (24 atoms, 16 k-points): from 10 s (bands at 16 k-points) to 14 s (bands at 58 k-points) on 16 vCPUs (AMD EPYC), summing to 35 s.", "r²SCAN+SOC single point with band energies (24 atoms, 16 k-points, with a search for the band edges over many further k-points): 25 s on 16 vCPUs (AMD EPYC).", "Together these used 38 vCPU-minutes.", "Of these, the runs added for a study of the band edges with spin–orbit coupling (methods run: r²SCAN, r²SCAN+SOC) used 21 vCPU-minutes.", "A calculation may also rest on runs that weren't added for it."]}}